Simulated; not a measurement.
{"formula": "Mg5VCl12", "space_group": "C2/m", "property": "band gap", "method": {"name": "HSE06, without phonons or spin–orbit coupling", "program": "dft", "known_error": "In our tests on 44 magnetic insulators of 3d metals, HSE06 missed the measured gap, mostly an edge of absorption, by 0.7 eV on average, and was usually too wide."}, "notes": ["Excitations within a partly filled d shell can absorb light far below this gap.", "The remaining notes are on the crystal's structure and ground state.", "r²SCAN+U+rVV10 can choose the wrong magnetic order, or give one to a crystal that really has none."], "structure": {"cell": {"a": 6.27, "b": 10.861, "c": 11.837, "beta": 100.17}, "sites": [["Mg", "2a", 0, 0, 0], ["Mg", "4g", 0, 0.3334, 0], ["Mg", "4h", 0, 0.1667, 0.5], ["V", "2d", 0, 0.5, 0.5], ["Cl", "4i", 0.206, 0, 0.6175], ["Cl", "4i", 0.3725, 0, 0.1175], ["Cl", "8j", 0.2057, 0.3334, 0.6175], ["Cl", "8j", 0.1275, 0.1667, 0.8825]], "relaxed_in": "r²SCAN+U+rVV10 (U = 1 eV on V)", "starting_structure": "a calculated one from the Alexandria database"}, "values": {"band_gap_eV": 4.74, "gap_type": null, "least_direct_gap_eV": null, "sizes_of_the_largest_moments_within_atomic_spheres_μB": {"V": 2.5}}, "ground_state": {"method": "r²SCAN+U+rVV10", "program": "dft", "energy_above_hull_meV_per_atom": 0, "band_gap_eV": 3.61, "magnetic_order": "antiferromagnetic"}, "notes_on_the_results": {"notes": ["Whether the gap is direct is left open, since the calculated cell, of 36 atoms, is nearly 6 copies of a smaller one, whose bands it folds together."]}, "run_times": {"this_property": ["HSE06 single point with band energies (36 atoms, 12 k-points, bands at 9 k-points, spin-polarised): 64 s on 32 vCPUs (Intel Xeon)."]}}